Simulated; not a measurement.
{"formula": "CoPd3O6", "space_group": "Cmmm", "property": "Bader charges", "method": {"name": "r²SCAN+U (U = 2.3 eV on Co), with Bader's analysis of the density", "program": "our DFT code", "known_error": "In our tests on over 100 crystals, our DFT code's and VASP's mean charges of an element differed by 0.01 e in the median, and by about 0.3 e at most, in perchlorates, where our DFT code's match a calculation with all the electrons."}, "notes": ["Sites are numbered by element in the order of the structure's list, and are given only where an element's atoms differ by 0.05 e or more.", "A Bader charge is not an oxidation state: in a salt it's usually smaller, and in an alloy it also counts how the atoms share the space.", "Our own script averages the atoms' charges, and gives any maximum of the density on a bond between two like atoms of a non-metal or metalloid to those atoms.", "The remaining notes are on the crystal's structure and ground state.", "In our tests on oxides, the gap in r²SCAN with a U missed measured ones by 0.5 eV on average, and was about as often too wide as too narrow.", "r²SCAN+U can choose the wrong magnetic order, or give one to a crystal that really has none."], "values": {"mean_charges_e": {"Co": 1.45, "Pd": 1.32, "O": -0.9}, "charges_of_unlike_sites_e": {"Pd1": 1.01, "Pd2": 1.47, "O1": -0.96, "O2": -0.87}, "mean_basin_volumes_Å3": {"Co": 9.7, "Pd": 12.7, "O": 10.3}}, "structure": {"cell": {"a": 7.064, "b": 9.897, "c": 3.129}, "sites": [["Co", "2a", 0, 0, 0], ["Pd", "2b", 0.5, 0, 0], ["Pd", "4f", 0.25, 0.25, 0.5], ["O", "4j", 0, 0.1492, 0.5], ["O", "8p", 0.211, 0.3733, 0]], "relaxed_in": "r²SCAN+U (U = 2.3 eV on Co)", "starting_structure": "a calculated one from the Open Quantum Materials Database"}, "ground_state": {"method": "r²SCAN+U", "program": "our DFT code", "energy_above_hull_meV_per_atom": 0, "magnetic_order": "antiferromagnetic"}, "run_times": {"this_property": ["Our DFT code, r²SCAN+U single point with Bader charges (20 atoms, 180 k-points, spin-polarised): 23 s on 16 vCPUs (AMD EPYC)."]}}